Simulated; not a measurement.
{"formula": "Ba4La3F17", "space_group": "P1", "property": "point defect", "of": {"defect": "interstitial La"}, "method": {"name": "r²SCAN supercell at one k-point, searched from several starting structures in PBEsol, relaxed in VASP, given its energies by single points in our DFT code, corrected for its size, and set against HSE06's band edges", "program": "VASP 6.6.1 for the supercells' structures, with our DFT code for their energies, our DFT code for the band edges and the permittivity, and pydefect 0.10.1 for the correction", "known_error": "This sort of defect wasn't checked systematically, but donors' levels deeper than 0.1 eV were 0.4 eV from measured ones on average, and anion vacancies' 0.6 eV; formation energies were 0.5 eV off for Schottky and Frenkel pairs, nearly all in halides, and a like calculation of neutral oxygen vacancies was 0.8 eV off. All those tests but the oxygen vacancies' had VASP's energies for the supercells, and not our DFT code's. The cells weren't relaxed again in our DFT code, which would usually change the energies only slightly. A capture's relaxation and emission peak are more sensitive to that."}, "notes": ["Charges from +3 to −3 were calculated, in a supercell of 48 atoms whose images lie 9.6 Å apart. There, at one mean-value k-point, away from Γ, VASP relaxed 18 defect structures with PBEsol, and then, with r²SCAN, the best at each charge that the defect held. A relaxation stops, often at its first step in the second functional, once it is predicted to gain under 4 meV more in the first or 8 meV in the second, and that gain is counted. One that runs out of steps may have up to 50 meV left. The size correction (after Kumagai and Oba) uses a static permittivity of 13.8 to 17.8 by axis.", "The remaining notes are on the crystal's structure and ground state.", "The gap of a halide in r²SCAN is typically 25 to 35% too narrow, by our tests."], "caution": "Some of these results are doubtful; see the notes after them.", "values": {"host_band_gap_eV": 8.28, "stable_charges": null, "transition_levels": [{"charges": "+3/+2", "above_valence_band_eV": 6.02, "below_conduction_band_eV": 2.26}, {"charges": "+2/+1", "above_valence_band_eV": null, "below_conduction_band_eV": null}], "formation_energy_with_fermi_level_at_valence_band_top_eV": {"+3": -14.33, "+2": -8.31, "+1": null}, "formation_energy_with_fermi_level_in_mid_gap_eV": -1.91, "growth_for_these_energies": {"favours_the_defect": "most", "chemical_potentials_from_elements_at_0_K_eV": {"La": 0.0}, "in_equilibrium_with": ["elemental La"]}, "opposite_growth": {"chemical_potentials_from_elements_at_0_K_eV": {"La": -14.88}, "in_equilibrium_with": ["F₂ gas at 1000 K and 1 bar", "solid BaF₂ from the Materials Project"], "adds_to_formation_energy_eV": 14.88}, "unpaired_electrons": {"+3": 0, "+2": 1, "+1": 2}, "capture_of_a_carrier": {"charge_before": 2, "captures": "hole", "zero_phonon_line_eV": 6.02, "relaxation_energy_eV": 1.44, "mean_phonon_energy_meV": 40, "huang_rhys_factor": null, "classical_barrier_to_nonradiative_capture_eV": null, "emission_peak_if_radiative_eV": 4.58, "emission_width_at_300_K_eV": 0.7}}, "structure": {"cell": {"a": 9.575, "b": 9.58, "c": 9.618, "alpha": 73.19, "beta": 72.69, "gamma": 72.92}, "sites": [["Ba", "1a", 0, 0, 0], ["Ba", "1a", 0.0385, 0.6337, 0.7905], ["Ba", "1a", 0.4296, 0.8388, 0.6953], ["Ba", "1a", 0.4717, 0.473, 0.4725], ["Ba", "1a", 0.6248, 0.7884, 0.0478], ["Ba", "1a", 0.6755, 0.4254, 0.8497], ["Ba", "1a", 0.7802, 0.0441, 0.6344], ["Ba", "1a", 0.8422, 0.6804, 0.425], ["La", "1a", 0.1157, 0.2763, 0.5822], ["La", "1a", 0.1969, 0.8938, 0.3498], ["La", "1a", 0.2624, 0.5638, 0.1227], ["La", "1a", 0.3387, 0.2129, 0.9074], ["La", "1a", 0.5791, 0.1249, 0.2713], ["La", "1a", 0.9097, 0.3534, 0.1942], ["F", "1a", 0.0092, 0.5758, 0.116], ["F", "1a", 0.0648, 0.2899, 0.9604], ["F", "1a", 0.0849, 0.7787, 0.2252], ["F", "1a", 0.1178, 0.0472, 0.5296], ["F", "1a", 0.1815, 0.4914, 0.3946], ["F", "1a", 0.1888, 0.762, 0.9057], ["F", "1a", 0.2053, 0.3045, 0.1642], ["F", "1a", 0.2261, 0.0891, 0.7778], ["F", "1a", 0.2441, 0.3903, 0.6911], ["F", "1a", 0.2735, 0.992, 0.0828], ["F", "1a", 0.2805, 0.7198, 0.5664], ["F", "1a", 0.3502, 0.4618, 0.9009], ["F", "1a", 0.3792, 0.6889, 0.2481], ["F", "1a", 0.3842, 0.199, 0.4781], ["F", "1a", 0.4348, 0.9413, 0.3254], ["F", "1a", 0.4749, 0.6575, 0.9536], ["F", "1a", 0.4844, 0.3915, 0.19], ["F", "1a", 0.518, -0.0018, 0.8255], ["F", "1a", 0.541, 0.149, 0.03], ["F", "1a", 0.5613, 0.2816, 0.7122], ["F", "1a", 0.5984, 0.5975, 0.5995], ["F", "1a", 0.6526, 0.9442, 0.4826], ["F", "1a", 0.6977, 0.2483, 0.3842], ["F", "1a", 0.7101, 0.566, 0.2821], ["F", "1a", 0.7242, 0.748, 0.7438], ["F", "1a", 0.7579, 0.9072, 0.1907], ["F", "1a", 0.7814, 0.2275, 0.0888], ["F", "1a", 0.8076, 0.5287, 0.9924], ["F", "1a", 0.8703, 0.8792, 0.8751], ["F", "1a", 0.8996, 0.1917, 0.7596], ["F", "1a", 0.9351, 0.4864, 0.6631], ["F", "1a", 0.9318, 0.3595, 0.4335], ["F", "1a", 0.9867, 0.0822, 0.2741], ["F", "1a", 0.9857, 0.8138, 0.5294]], "relaxed_in": "r²SCAN", "starting_structure": "a guess, made by putting other elements into another crystal's structure, and relaxing or resizing it with learned potentials"}, "ground_state": {"method": "r²SCAN", "program": "our DFT code", "energy_above_hull_meV_per_atom": 0, "magnetic_order": "none"}, "notes_on_the_results": {"notes": ["Aligned by the mean electrostatic potential, HSE06's valence-band top lies 1.00 eV below r²SCAN's, and its conduction-band bottom 0.62 eV above r²SCAN's, whose gap is 6.66 eV with the supercell's settings. Unless it is said below, a deep level stays put while those edges move, so its depth changes by that edge's shift.", "The formation energies and levels are from single points in our DFT code with r²SCAN, at the same k-point, on the structures that VASP relaxed: the perfect cell's and the defect's at charges of +3, +2, +1, 0, −1, −2 and −3. The elements' energies are our DFT code's too, as the chemical potentials are. The structures, the spins, the orbitals that decide which states count and the relaxation that follows a capture are VASP's. So are r²SCAN's own gap and band edges above, and the energy by which the perfect crystal traps a carrier, which therefore compares only roughly with the energies here.", "At a charge of +3, it has 7 F at 2.28 to 2.38 Å. At a charge of +2, with one unpaired electron and 84% of the atoms' spin on two La, it has 7 F at 2.38 to 2.49 Å, and one F atom has moved 0.9 Å away from it. At a charge of +1, with two unpaired electrons and 57% of the atoms' spin on one La, it has 7 F at 2.44 to 2.56 Å, and one F atom has moved 1.1 Å away from it. At a charge of 0, with one unpaired electron and 92% of the atoms' spin on four La, it has 8 F at 2.38 to 2.71 Å. At a charge of −2, with one unpaired electron and 74% of the atoms' spin on two La, it has 7 F at 2.54 to 2.99 Å and 1 La at 3.03 Å, and one F atom has moved 1.2 Å away from it.", "At a charge of −1 it or the atoms near it can rearrange, but the best such structure that was found misses being stable by 0.40 eV where it comes nearest: it has 7 F at 2.40 to 2.84 Å and 1 La at 2.73 Å, and one F atom has moved 1.5 Å off its site.", "At a charge of +2 the defect can capture a hole from the valence-band top, which frees 6.02 eV. The atoms then move, by 4.4 amu^½ Å in mass-weighted distance, and give 1.44 eV to phonons, so the emission peaks at 4.58 eV. Of that relaxation, 0.59 eV is the correction for the cell's size, mostly for the ions' polarisation beyond it. The motion and its forces are only those within the cell. By the forces that set off that motion, the phonons' mean energy is 40 meV. That makes the band 0.56 eV wide at half its height in the cold, and 0.70 eV at 300 K. The classical barrier to capture and the Huang–Rhys factor are too sensitive to the small forces that were left on the initial structure to be given. Any error in HSE06's gap passes into these energies. Stiff modes rule the phonons' mean energy, so a Huang–Rhys factor made from it would be a lower bound. The hole is taken from its band's edge, though by this method it first traps itself in this crystal, by 1.97 eV, which would lower the zero-phonon line by as much. In our tests in GaN, this method's emission peaks were 0.15 to 0.9 eV too low.", "At a charge of −3 at least one starting structure didn't settle, or rearranged the whole cell, and is left out. Where La has a partly filled d or f shell, its levels are less sure, since r²SCAN misplaces such a shell. Much of the conduction-band bottom lies on La, whose 4f levels r²SCAN misplaces, so the defect's levels are less sure than usual.", "At a charge of +1 the electron settles on La, whose empty 4f levels r²SCAN puts too low, so that charge's energy and levels aren't settled. The closed shell at a charge of −1 came out unstable beside a stable open one, from whose structure it wasn't started. So a lower form or spin of it may have been missed, and its energy and levels aren't settled. Whether a charge more negative than +1 is stable isn't known, since that turns on an energy that this method can't give.", "These numbers aren't settled, and are only for information. The charges that came out stable are +3, +2, +1, 0, −2 and −3. With the Fermi level at the valence-band top, the formation energy came out at −2.10 eV at a charge of +1, 4.33 eV at 0, 12.04 eV at −1, 18.96 eV at −2 and 26.91 eV at −3. Counted from the valence-band top, the runs put the level (+2/+1) at 6.21 eV, the level (+1/0) at 6.43 eV, the level (0/−2) at 7.32 eV and the level (−2/−3) at 7.95 eV.", "F₂ is taken as no richer than at 1000 K and 1 bar, and all else is at 0 K. With the Fermi level less than 4.78 eV above the valence-band top its energy is below zero, so it would form until it had pushed the Fermi level back.", "The size correction reaches 2.7 eV, so the energy at a charge of +3 and +2 is less sure. Each charge's spin was chosen at a k-point that splits degenerate levels, and in PBEsol unless another came close there, so a higher one may be the true one. Only its likeliest places were calculated, so a lower one may have been missed. Only the nearest neighbours are listed, so longer bonds may be left out. HSE06 often makes so wide a gap too narrow, by a few tenths of an eV or, in the widest, by over 2 eV, so levels may lie further from one edge or both than is given, and one just inside the true gap may be missed. The edges' error also passes into the formation energies of charged states, and of those with a shallow or localised carrier."]}, "run_times": {"this_property": ["Our DFT code, r²SCAN single point (48 atoms, 12 k-points): 8 s on 16 vCPUs (AMD EPYC).", "Our DFT code, HSE06 single point with band energies (48 atoms, 8 k-points, bands at 1 k-point): 7.0 min on 32 vCPUs (Intel Xeon).", "Our DFT code, r²SCAN single point with band energies (48 atoms, 3×3×3 k-mesh, bands at 4 k-points): 21 s on 16 vCPUs (Intel Xeon).", "Our DFT code, r²SCAN DFPT Γ-point phonons, permittivity and Born charges with their ground state (48 atoms, 12 k-points, further k-points of its own for the field's response): 6.0 min on 16 vCPUs (Intel Xeon).", "pydefect, finite-size charge corrections, 24 runs: 2 to 3 s each on 4 vCPUs (AMD EPYC), summing to 55 s.", "Our DFT code, r²SCAN single point, 8 runs (1 k-point): from 18 s (49 atoms, charged cell) to 1.8 min (49 atoms, spin-polarised, charged cell) on 4 vCPUs (Intel Xeon), summing to 6.6 min.", "Its runs, timed or not, include those on the perfect crystal, and any on an element, but not those behind its hull of competing phases."]}}